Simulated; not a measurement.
{"formula": "Fe5Sn", "space_group": "P-3m1", "property": "electric field gradients and quadrupole couplings", "method": {"name": "r²SCAN", "program": "dft", "known_error": "In our tests on 74 crystals, none a known magnet or with a U, 83 quadrupole couplings lay typically 10% from the measured ones, but small ones can be far off, and in four salts with nearly degenerate d orbitals Fe's Mössbauer splittings were mostly 1.6 to 3 times too large."}, "notes": ["The gradients are for atoms at rest. Vzz is the tensor's principal value of largest size. A site's number counts its element's sites in the structure's order.", "Spin–orbit coupling is left out, which can move the gradients at and beside Sn. In our tests it moved some heavy elements' by next to nothing, and Bi's in Bi₂Se₃ by over half.", "The gradients are those of the magnetic state, whose order, uneven filling of the orbitals or slight distortion can give a site a gradient or an asymmetry that the structure's symmetry forbids. Where it makes a site's atoms differ, the largest is given.", "The remaining notes are on the crystal's structure and ground state.", "r²SCAN puts the magnetic metals Cr, Fe and Co too low in energy beside many of their compounds, so one that has been made can seem unstable, most of all where that element is among its competing phases. r²SCAN puts grey tin, the reference for Sn, about 0.1 eV per atom too far below white tin, the metal (against the real difference in Mehl et al., arXiv:2010.07168). So a metal's formation energy can be about 0.1 eV too high for each Sn atom, as our fit to measured intermetallics also finds, with a wide scatter. That changes its energy above the hull only where elemental Sn is a competing phase.", "r²SCAN can give a metal moments that are too large, or that the real one lacks, and can choose the wrong order."], "caution": "Some of these results are doubtful; see the notes after them.", "structure": {"cell": {"a": 4.176, "c": 5.222}, "sites": [["Fe", "1a", 0, 0, 0], ["Fe", "2d", "1/3", "2/3", 0.1717], ["Fe", "2d", "1/3", "2/3", 0.7068], ["Sn", "1b", 0, 0, 0.5]], "relaxed_in": "r²SCAN", "starting_structure": "a calculated one from the Alexandria database"}, "values": {"sites": {"Fe1": {"Vzz_1e21_V_per_m2": 4.54, "asymmetry": 0.0, "Vzz_axis": "along c (towards a neighbouring Sn)"}, "Fe2": {"Vzz_1e21_V_per_m2": 1.78, "asymmetry": 0.0, "Vzz_axis": "along c (towards a neighbouring Fe)"}, "Fe3": {"Vzz_1e21_V_per_m2": 0.23, "asymmetry": 0.0, "Vzz_axis": "along c (towards a neighbouring Fe)"}, "Sn": {"Vzz_1e21_V_per_m2": -1.84, "asymmetry": 0.0}}}, "ground_state": {"method": "r²SCAN", "program": "dft", "energy_above_hull_meV_per_atom": 49, "magnetic_order": "ferromagnetic"}, "notes_on_the_results": {"notes": ["By Löwdin's projections, Fe1's d orbitals hold 6.74 electrons, and dxy + dx²−y² − (dxz + dyz)/2 − dz² is +0.08, with z along the axis of Vzz; Fe2's d orbitals hold 6.78 electrons, and dxy + dx²−y² − (dxz + dyz)/2 − dz² is +0.04, with z along the axis of Vzz; Fe3's d orbitals hold 6.84 electrons, and dxy + dx²−y² − (dxz + dyz)/2 − dz² is +0.01, with z along the axis of Vzz. These counts move charge from anions to cations, so they compare only between sites with like neighbours, and to about 0.03 electron. A positive imbalance makes Vzz more positive, but uneven p orbitals, which aren't counted, often outweigh it.", "At Sn, a coarser mesh of k-points may change the gradient by up to a quarter, or by 0.04 × 10²¹ V/m² where it is small."]}, "run_times": {"this_property": ["r²SCAN single point with electric field gradients, 2 runs (6 atoms, spin-polarised): 31 s (2,250 k-points) and 60 s (6,174 k-points) on 16 vCPUs (AMD EPYC).", "r²SCAN single point (6 atoms, 1,152 k-points, spin-polarised): 64 s on 4 vCPUs (AMD EPYC).", "Together these used 29 vCPU-minutes."]}}